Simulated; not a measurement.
{"material": "amorphous SiO₂/largely crystalline HfO₂ with an oxide layer of 75% P and 25% Pa", "family": "dipole layers between amorphous silica and largely crystalline hafnia", "design": {"dopant": "P", "codopant": "Pa", "share": 25}, "added_cations_1e14_per_cm2": {"P": 5.44, "Pa": 1.81}, "method": "Learned potentials made this structure. NEP89 quenched the two films, and PET-MAD relaxed them, and then, with every mass set to 25 u, melted the middle of the stack at 5000 K, held it at 3200 K for 4.5 ps, cooled it to 1400 K in 9 ps and then to 100 K, and relaxed it. r²SCAN at 500 eV (PAW, Γ point, dipole correction) then relaxed it for up to 12 steps, towards 0.12 eV/Å. Atoms tagged 0 stayed where the potentials put them, and those tagged 2 moved as one body. The undoped stacks' and crystalline oxides' values were calculated beforehand in the DFT code, with the same PAW files. A threshold shift is the vacuum step of a blank, which is the same stack with a layer of HfO₂, less this stack's. In trials with P alone, no chain of bonds joined the silica to the hafnia in 3 of 16 cells. The shift of such a cell is that of two separate faces with the oxide between them, and not of a bonded gate stack.", "check_against_measurements": "This method missed its check: for six elements, differences between mean shifts were 0.32 V off, where 0.25 was allowed and predicting no change gives 0.44. That supports a large change's direction, and not its size. The other quantities are unchecked. No measured shift was compared for P. No measured shift was compared for Pa.", "limits": "There is no silicon channel, gate metal or fixed charge, and the layer was put at the interface by hand. The potentials have no explicit long-range electrostatics. PET-MAD's energies favour large dipoles more than r²SCAN's do, so it probably exaggerates differences between layers. The slab's free faces can set its gap. The melt's height is fixed by an assumed volume for each oxide, which the added thickness mostly repeats.", "note": "This is one small glass. Its step scatters from glass to glass by 0.6 to 1.2 V, depending on the layer, so only the mean of many is a prediction. A state's shares are as the DFT code divides it among the atoms, and another division would give other shares.", "zero_of_the_shifts": "The blank only adds HfO₂ to HfO₂, which should shift nothing, yet its vacuum step lies 0.26 ± 0.05 V from that of the stack with no layer, for an unknown cause. So the zero of these shifts is unsure by about that much, and those from the blank were mostly more negative than the measured ones.", "threshold_shift_of_all_cells_V": {"mean": -0.594, "standard_error": 0.094, "cells": 126, "mean_from_the_stack_with_no_layer": -0.326}, "r2SCAN": {"vacuum_step_hafnia_less_silica_eV": -1.295, "slab_gap_eV": 2.528, "highest_filled_state_shares": {"O": 0.94, "Si": 0.0, "Hf": 0.05, "P": 0.0, "Pa": 0.0}, "lowest_empty_state_shares": {"O": 0.08, "Si": 0.0, "Hf": 0.0, "P": 0.0, "Pa": 0.92}, "threshold_shift_V": -0.1, "largest_force_left_eV_per_angstrom": 0.064, "dopants": {"P": {"effective_coordination_number": 3.97, "oxygen_bond_angstrom": 1.537, "share_of_its_oxygens_on_Si": 0.12, "share_of_its_oxygens_on_Hf": 0.71}, "Pa": {"effective_coordination_number": 5.76, "oxygen_bond_angstrom": 2.196, "share_of_its_oxygens_on_Si": 0.18, "share_of_its_oxygens_on_Hf": 0.36}}, "Si_O_Si_bridges": 45, "oxygens_on_one_Si": 6, "O_O_bonds": 0}, "structure_from_the_learned_potentials": {"cell_angstrom": [10.5, 10.5, 30.0], "elements": "O O Si O Si O O O O O Si Si O O O O O O O Si O O Si O O O O O Si O O O O Si O Si O Si O O Si O O O Si O O O Si O Si Si Si Si Si O O O O O O O O O Si Si Si Si O Si O Si O O O Hf O O O O O O O Hf Hf O O O O O Hf Hf O O O O O O Hf Hf O O Hf O Hf O O Hf Hf O Hf Hf O O Hf O Hf O O Hf O O O O O O Hf O Hf O O Hf O O O Hf O Hf Hf O O Hf Hf O O P O O O O O O O O O O P P O O O O O P P O P O O Pa Pa O", "tags": "1110110010000111110001001100101010111010100110110100000000110000011111112122121211122221112122111121111112211221122212222121222211221112112221121111111111111111111111111111", "positions_angstrom": [[0.849, 3.424, 14.502], [10.18, 4.635, 9.349], [1.304, 0.69, 9.195], [2.556, 7.418, 8.594], [9.457, 1.8, 12.324], [6.494, 9.008, 13.045], [2.048, 0.667, 7.767], [3.734, 3.728, 5.833], [1.306, 9.637, 9.697], [0.396, 8.59, 7.549], [4.088, 7.032, 8.243], [5.14, 9.681, 6.714], [4.251, 5.845, 7.156], [0.257, 2.596, 11.776], [2.235, 1.4, 13.072], [7.977, 4.688, 12.326], [0.245, 7.281, 9.758], [0.659, 5.537, 11.568], [7.866, 5.01, 7.444], [4.957, 4.532, 6.518], [5.914, 10.472, 7.916], [8.288, 10.458, 9.02], [1.022, 4.642, 8.407], [4.654, 8.32, 7.453], [5.472, 0.38, 12.064], [6.506, 9.064, 10.19], [7.579, 8.41, 7.745], [7.849, 2.363, 8.183], [8.214, 4.122, 13.774], [9.134, 9.117, 5.672], [1.165, 5.696, 15.642], [1.551, 3.405, 7.495], [7.039, 4.318, 9.834], [1.189, 8.236, 8.897], [6.98, 0.721, 14.523], [10.113, 5.944, 10.364], [4.479, 8.335, 11.511], [7.139, 3.821, 8.263], [3.299, 6.08, 11.612], [9.204, 5.132, 5.301], [2.164, 5.051, 11.132], [6.347, 9.361, 5.639], [3.873, 10.435, 6.041], [2.202, 4.937, 9.488], [5.761, 9.321, 11.593], [7.524, 7.031, 5.558], [6.035, 6.122, 11.649], [10.358, 1.43, 9.007], [2.306, 0.413, 6.183], [2.144, 1.477, 10.332], [7.704, 5.474, 5.896], [7.001, 9.549, 8.739], [0.225, 5.644, 5.689], [2.143, 3.384, 5.953], [7.676, 8.526, 6.119], [5.615, 3.677, 7.734], [6.231, 4.824, 5.489], [2.024, 1.841, 5.45], [4.894, 6.617, 9.535], [8.554, 1.664, 10.942], [0.423, 7.21, 5.233], [0.58, 5.734, 7.282], [1.295, 9.807, 5.517], [1.266, 4.502, 5.124], [0.193, 8.676, 5.957], [4.652, 6.777, 11.125], [7.332, 5.366, 11.032], [8.758, 1.452, 9.306], [8.568, 6.332, 10.606], [5.906, 10.456, 13.629], [2.606, 3.643, 11.757], [1.84, 2.227, 11.738], [9.102, 6.826, 23.041], [0.618, 2.883, 20.755], [7.353, 9.578, 24.815], [5.605, 8.289, 24.435], [2.198, 6.565, 19.703], [2.107, 4.306, 22.851], [3.888, 5.326, 21.206], [3.856, 1.896, 24.874], [6.422, 5.809, 16.504], [3.4, 0.032, 21.004], [3.462, 3.122, 20.188], [9.109, 3.047, 24.439], [0.354, 0.462, 23.341], [5.61, 4.297, 22.855], [0.358, 1.896, 24.868], [5.035, 3.706, 16.328], [7.965, 7.671, 20.394], [3.304, 8.91, 19.21], [9.103, 8.29, 24.434], [9.152, 9.096, 20.791], [3.85, 9.58, 24.809], [7.354, 7.138, 24.862], [7.105, 2.776, 20.936], [6.87, 8.943, 16.182], [8.738, 4.52, 18.925], [2.017, 4.37, 18.438], [7.354, 5.706, 23.335], [5.44, 7.704, 16.656], [3.261, 0.775, 18.614], [9.708, 1.442, 16.059], [2.247, 8.579, 21.04], [7.516, 3.528, 16.778], [4.303, 6.864, 19.658], [3.852, 7.14, 24.861], [3.854, 4.335, 24.807], [5.377, 3.858, 20.692], [2.014, 4.609, 20.596], [0.35, 9.581, 24.806], [3.853, 5.709, 23.335], [8.029, 0.001, 16.062], [5.615, 5.252, 19.31], [7.358, 1.894, 24.876], [3.855, 0.462, 23.347], [0.356, 4.336, 24.803], [9.16, 2.694, 17.627], [5.608, 9.548, 22.857], [2.105, 6.828, 23.037], [5.609, 3.044, 24.442], [2.107, 1.576, 23.053], [7.463, 5.316, 21.128], [5.604, 6.822, 23.045], [0.176, 5.277, 21.193], [2.102, 9.552, 22.851], [9.107, 4.301, 22.852], [2.107, 3.048, 24.437], [5.608, 1.573, 23.06], [1.847, 6.212, 17.591], [3.983, 7.78, 21.369], [9.105, 1.576, 23.055], [7.356, 0.459, 23.348], [5.93, 7.624, 18.621], [5.435, 10.325, 19.491], [7.685, 0.088, 21.122], [2.103, 8.292, 24.431], [3.718, 6.641, 17.526], [6.963, 1.183, 19.656], [0.354, 5.711, 23.329], [7.359, 4.334, 24.81], [9.098, 9.551, 22.855], [8.976, 3.985, 20.836], [7.496, 6.278, 19.154], [0.355, 7.14, 24.857], [8.65, 2.618, 13.484], [6.402, 4.325, 16.106], [0.27, 0.41, 20.86], [9.579, 9.161, 16.315], [2.48, 2.056, 16.275], [9.118, 2.031, 19.747], [0.345, 8.175, 21.156], [4.116, 7.946, 14.968], [10.067, 0.593, 13.259], [6.789, 4.258, 14.578], [5.502, 2.516, 18.949], [7.764, 1.035, 17.773], [9.746, 8.376, 17.628], [0.169, 1.646, 19.964], [4.47, 10.397, 14.426], [2.215, 9.729, 15.205], [9.536, 9.382, 18.778], [10.327, 4.029, 16.727], [0.606, 1.677, 18.516], [3.7, 9.38, 15.347], [3.927, 10.295, 19.568], [8.787, 7.189, 17.767], [0.23, 4.526, 15.336], [4.25, 9.499, 16.769], [0.687, 7.841, 17.672], [1.061, 1.165, 14.814], [3.564, 2.757, 17.905], [9.396, 4.952, 14.594]]}, "structure_after_r2SCAN": {"cell_angstrom": [10.5, 10.5, 30.0], "elements": "O O Si O Si O O O O O Si Si O O O O O O O Si O O Si O O O O O Si O O O O Si O Si O Si O O Si O O O Si O O O Si O Si Si Si Si Si O O O O O O O O O Si Si Si Si O Si O Si O O O Hf O O O O O O O Hf Hf O O O O O Hf Hf O O O O O O Hf Hf O O Hf O Hf O O Hf Hf O Hf Hf O O Hf O Hf O O Hf O O O O O O Hf O Hf O O Hf O O O Hf O Hf Hf O O Hf Hf O O P O O O O O O O O O O P P O O O O O P P O P O O Pa Pa O", "tags": "1110110010000111110001001100101010111010100110110100000000110000011111112122121211122221112122111121111112211221122212222121222211221112112221121111111111111111111111111111", "positions_angstrom": [[0.547, 2.857, 14.509], [10.184, 4.632, 9.354], [1.297, 0.684, 9.184], [2.556, 7.418, 8.594], [9.387, 1.592, 12.23], [6.516, 8.735, 12.982], [2.048, 0.667, 7.767], [3.734, 3.728, 5.833], [1.299, 9.636, 9.697], [0.396, 8.59, 7.549], [4.088, 7.032, 8.243], [5.14, 9.681, 6.714], [4.251, 5.845, 7.156], [0.175, 2.471, 11.785], [2.141, 1.2, 13.04], [7.828, 4.455, 12.356], [0.245, 7.265, 9.764], [0.682, 5.5, 11.587], [7.866, 5.01, 7.444], [4.957, 4.532, 6.518], [5.914, 10.472, 7.916], [8.317, 10.428, 8.941], [1.022, 4.642, 8.407], [4.654, 8.32, 7.453], [5.475, 0.201, 12.192], [6.522, 9.047, 10.18], [7.579, 8.41, 7.745], [7.849, 2.363, 8.183], [7.971, 3.716, 13.732], [9.134, 9.117, 5.672], [0.903, 5.103, 15.632], [1.551, 3.405, 7.495], [7.058, 4.314, 9.824], [1.189, 8.236, 8.897], [6.926, 0.256, 14.678], [10.139, 5.922, 10.395], [4.452, 8.26, 11.464], [7.139, 3.821, 8.263], [3.337, 5.96, 11.625], [9.204, 5.132, 5.301], [2.167, 4.968, 11.157], [6.347, 9.361, 5.639], [3.873, 10.435, 6.041], [2.202, 4.882, 9.511], [5.766, 9.195, 11.58], [7.524, 7.031, 5.558], [6.052, 6.084, 11.646], [10.358, 1.425, 8.968], [2.306, 0.413, 6.183], [2.118, 1.48, 10.324], [7.704, 5.474, 5.896], [7.001, 9.549, 8.739], [0.225, 5.644, 5.689], [2.143, 3.384, 5.953], [7.676, 8.526, 6.119], [5.615, 3.677, 7.734], [6.231, 4.824, 5.489], [2.024, 1.841, 5.45], [4.89, 6.574, 9.524], [8.499, 1.574, 10.856], [0.423, 7.21, 5.233], [0.58, 5.734, 7.282], [1.295, 9.807, 5.517], [1.266, 4.502, 5.124], [0.193, 8.676, 5.957], [4.656, 6.694, 11.116], [7.34, 5.282, 11.081], [8.757, 1.424, 9.239], [8.61, 6.242, 10.77], [5.875, 10.094, 13.695], [2.523, 3.558, 11.841], [1.768, 2.136, 11.766], [8.772, 5.896, 22.952], [0.399, 2.013, 20.661], [7.022, 8.649, 24.725], [5.274, 7.36, 24.345], [1.916, 5.779, 19.649], [1.776, 3.376, 22.762], [3.603, 4.498, 21.124], [3.526, 0.966, 24.784], [6.223, 5.109, 16.573], [3.046, -0.756, 20.917], [3.22, 2.331, 20.06], [8.778, 2.118, 24.35], [0.023, -0.468, 23.251], [5.28, 3.368, 22.765], [0.028, 0.966, 24.778], [4.825, 3.032, 16.274], [7.723, 6.718, 20.27], [2.992, 8.162, 19.093], [8.772, 7.361, 24.344], [8.814, 8.215, 20.679], [3.519, 8.65, 24.719], [7.023, 6.209, 24.772], [6.82, 1.884, 20.908], [6.638, 8.286, 16.189], [8.429, 3.684, 18.841], [1.829, 3.612, 18.338], [7.024, 4.777, 23.245], [5.19, 7.047, 16.596], [2.992, 0.062, 18.532], [9.562, 0.729, 15.969], [1.906, 7.768, 20.894], [7.321, 2.815, 16.609], [4.034, 6.091, 19.586], [3.521, 6.211, 24.771], [3.524, 3.406, 24.717], [5.174, 3.077, 20.612], [1.741, 3.772, 20.516], [0.019, 8.652, 24.716], [3.522, 4.779, 23.245], [7.911, -0.741, 16.079], [5.29, 4.462, 19.181], [7.028, 0.964, 24.786], [3.524, -0.468, 23.257], [0.025, 3.407, 24.713], [8.937, 1.953, 17.541], [5.278, 8.619, 22.767], [1.774, 5.899, 22.947], [5.278, 2.114, 24.352], [1.776, 0.646, 22.963], [7.064, 4.388, 21.016], [5.273, 5.893, 22.955], [-0.126, 4.392, 21.094], [1.771, 8.622, 22.761], [8.776, 3.371, 22.762], [1.777, 2.118, 24.348], [5.277, 0.643, 22.97], [1.594, 5.503, 17.573], [3.65, 6.994, 21.276], [8.774, 0.647, 22.966], [7.025, -0.47, 23.258], [5.646, 6.886, 18.556], [5.109, 9.571, 19.446], [7.372, -0.802, 21.013], [1.773, 7.363, 24.341], [3.44, 5.97, 17.424], [6.69, 0.362, 19.583], [0.023, 4.781, 23.24], [7.028, 3.405, 24.72], [8.768, 8.622, 22.765], [8.666, 3.136, 20.754], [7.19, 5.433, 18.956], [0.024, 6.211, 24.767], [8.446, 2.239, 13.388], [6.189, 3.657, 16.041], [-0.036, -0.459, 20.726], [9.374, 8.303, 16.186], [2.28, 1.385, 16.196], [8.847, 1.228, 19.7], [0.014, 7.334, 21.033], [4.035, 7.381, 14.768], [10.019, 0.316, 13.045], [6.52, 3.757, 14.503], [5.284, 1.752, 18.869], [7.544, 0.338, 17.706], [9.45, 7.56, 17.529], [-0.111, 0.807, 19.87], [4.442, 9.878, 14.451], [2.136, 9.192, 14.927], [9.074, 8.58, 18.632], [10.062, 3.415, 16.734], [0.3, 0.857, 18.417], [3.587, 8.787, 15.196], [3.599, 9.542, 19.486], [8.53, 6.338, 17.614], [-0.058, 3.956, 15.354], [3.979, 8.804, 16.677], [0.403, 7.103, 17.732], [0.943, 0.638, 14.679], [3.376, 2.052, 17.848], [9.128, 4.464, 14.658]]}, "run_times": ["melt and quench of 2 cells with the learned potential PET-MAD, 64 runs (172 atoms): 2,131 to 17,304 s each on 4 vCPUs (AMD EPYC, Intel Xeon).", "r²SCAN relaxation, 128 runs (172 atoms): 285 to 2,963 s each on 16 vCPUs (AMD EPYC, Intel Xeon).", "HSE06 single point, 4 runs (172 atoms): 396 to 627 s each on 16 vCPUs (AMD EPYC)."]}